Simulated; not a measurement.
{"formula": "Ba2SrCaSe4", "space_group": "P2/m", "property": "Seebeck coefficient against doping and temperature", "of": {"carriers": "electrons"}, "method": {"name": "Boltzmann equation at a constant relaxation time, on r²SCAN's bands with spin–orbit coupling and without rVV10", "program": "The DFT code and BoltzTraP2 26.3.1", "known_error": "In our only tests with gaps over 1 eV in r²SCAN, on three oxides and TiCoSb, whose gaps reach 2.2 eV, it fell short of all 14 measured coefficients, typically by a third."}, "notes": ["BoltzTraP2 interpolated the bands from 315 k-points that symmetry leaves distinct, and misses further points near the edges by about 1 meV.", "Each mass is that of one parabolic band with as many electrons and the same conductivity or Seebeck coefficient.", "The values without an axis are for grains of all orientations side by side. In so low a symmetry the axes are the conductivity's principal ones, which are found anew at each doping and temperature.", "While one sign of carrier conducts, the coefficient depends on how the relaxation time changes with energy, and not on its length. The second set of values has scattering in proportion to the density of states, which in doped crystals missed measurements by more, nearly always falling short, and sometimes had the wrong sign.", "The highest power factor is sought among the dopings of 10¹⁷ to 10²¹ per cm³ that give the coefficient the carriers' own sign, and leave the Fermi level within 0.5 eV of the gap.", "Doping only moves the Fermi level in the static crystal's bands, which is crude at 10²¹ per cm³. Phonon drag and polarons are left out, and whether the crystal can be so doped or so heated isn't calculated.", "The remaining notes are on the crystal's structure and ground state.", "The gap in r²SCAN+rVV10 is typically 20 to 30% too narrow, by our tests."], "values": {"net_doping_per_cm3": [1e+18, 1e+19, 1e+20, 1e+21], "seebeck_coefficient_microvolt_per_K": {"300 K": [-482, -290, -126, -32], "600 K": [-585, -388, -200, -64], "900 K": [-640, -443, -250, -92]}, "seebeck_coefficient_with_scattering_by_density_of_states_microvolt_per_K": {"300 K": [-387, -207, -85, -19], "600 K": [-514, -320, -150, -40], "900 K": [-579, -382, -197, -60]}, "seebeck_coefficient_by_axis_microvolt_per_K": {"best conducting": {"300 K": [-471, -281, -122, -33], "600 K": [-579, -382, -197, -64], "900 K": [-637, -439, -248, -92]}, "second": {"300 K": [-489, -296, -127, -33], "600 K": [-588, -391, -203, -64], "900 K": [-643, -445, -252, -93]}, "third": {"300 K": [-489, -296, -127, -32], "600 K": [-588, -390, -202, -63], "900 K": [-642, -444, -251, -91]}}, "conductivity_over_relaxation_time_1e18_per_ohm_m_s": {"300 K": [0.063, 0.63, 6.3, 59], "600 K": [0.062, 0.62, 6.2, 59], "900 K": [0.062, 0.62, 6.1, 59]}, "conductivity_over_relaxation_time_by_axis_1e18_per_ohm_m_s": {"best conducting": {"300 K": [0.072, 0.71, 6.7, 60], "600 K": [0.067, 0.67, 6.5, 61], "900 K": [0.065, 0.65, 6.4, 60]}, "second": {"300 K": [0.058, 0.59, 6.1, 59], "600 K": [0.06, 0.6, 6.1, 59], "900 K": [0.06, 0.6, 6.0, 59]}, "third": {"300 K": [0.058, 0.59, 6.1, 58], "600 K": [0.06, 0.6, 6.1, 58], "900 K": [0.06, 0.6, 6.0, 57]}}, "fermi_level_above_the_conduction_band_bottom_eV": {"300 K": [-0.07, 0.0, 0.09, 0.36], "600 K": [-0.2, -0.08, 0.06, 0.35], "900 K": [-0.36, -0.18, 0.01, 0.34]}, "conductivity_mass_in_electron_masses": {"300 K": [0.45, 0.45, 0.45, 0.48], "600 K": [0.45, 0.45, 0.45, 0.48], "900 K": [0.46, 0.46, 0.46, 0.48]}, "seebeck_mass_in_electron_masses": {"300 K": [0.92, 0.94, 1.0, 1.1], "600 K": [1.0, 1.0, 1.0, 1.1], "900 K": [1.0, 1.0, 1.1, 1.1]}, "highest_power_factor_over_relaxation_time_1e10_W_per_m_K2_s": {"300 K": 9.9, "600 K": 28, "900 K": 52}, "doping_at_that_power_factor_per_cm3": {"300 K": 1e+20, "600 K": 3e+20, "900 K": 5e+20}, "seebeck_coefficient_at_that_power_factor_microvolt_per_K": {"300 K": -119, "600 K": -130, "900 K": -129}, "gap_of_these_bands_eV": 2.2}, "structure": {"cell": {"a": 7.763, "b": 4.484, "c": 7.786, "beta": 109.41}, "sites": [["Ba", "1a", 0, 0, 0], ["Ba", "1e", 0.5, 0.5, 0], ["Sr", "1f", 0, 0.5, 0.5], ["Ca", "1g", 0.5, 0, 0.5], ["Se", "2m", 0.2496, 0, 0.7316], ["Se", "2n", 0.2628, 0.5, 0.2718]], "relaxed_in": "r²SCAN+rVV10", "starting_structure": "a calculated one from the Alexandria database"}, "ground_state": {"method": "r²SCAN+rVV10", "program": "dft", "energy_above_hull_meV_per_atom": 31, "magnetic_order": "none"}, "notes_on_the_results": {"notes": ["The bands have a gap of 2.20 eV, against a gap of 2.32 eV without spin–orbit coupling.", "Within 0.3 eV of their bottom, the conduction bands have minima at the zone-boundary point k = (0.5, 0.5, −0.5) (one valley), at Γ (one valley, 0.02 eV higher) and at the zone-boundary point k = (0.5, 0.5, −0.5) (one valley, 0.05 eV higher). Here k is in the reciprocal axes of the conventional cell. Valleys with a barrier of under 15 meV between them count as one."]}, "run_times": {"this_property": ["r²SCAN single point, 2 runs (8 atoms): 8 s (36 k-points) and 19 s (144 k-points) on 4 vCPUs (AMD EPYC).", "r²SCAN single point with band energies, 2 runs (8 atoms, 36 k-points): 13 s (bands at 19 k-points) and 24 s (bands at 94 k-points) on 4 vCPUs (AMD EPYC).", "r²SCAN+SOC single point with band energies, 3 runs (8 atoms, 36 k-points): from 10 s (bands at 46 k-points) to 42 s (bands at 159 k-points) on 16 vCPUs, summing to 74 s.", "BoltzTraP2, band interpolation and Boltzmann transport (8 atoms, 10 bands, 315 irreducible k-points): 4 s on 4 vCPUs (Intel Xeon).", "BoltzTraP2, band interpolation and search for valleys (8 atoms, 10 bands, 315 irreducible k-points): 2 s on 4 vCPUs (Intel Xeon).", "Together these used 24 vCPU-minutes."]}}